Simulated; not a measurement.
{"series": "dissociative adsorption, as the reaction changes (crystal: Si; face: (001)-2×1; cover of the other sites: H; a guest atom: with one Ga atom just under the site; at the two atoms of one dimer (bare Si and bare Si))", "what_changes": "the reaction", "about": "These values are gathered from the members' own records, and the series may have further members that aren't given here. A pair of members is compared in the methods that have both. The methods disagree on it if two put it in opposite orders, each by more than any stated margin, and it's otherwise too close to tell if one is within that margin. Signs are counted likewise. A percentage is null where the mean size is within the margin. Agreement between methods doesn't show that they're right.", "quantities": [{"quantity": "the barrier from the lowest earlier minimum on the surface to the saddle, in eV", "methods_and_checks": ["Plane-wave PAW DFT on slabs in the DFT code, with no zero-point terms. A learned potential proposed the structures, r²SCAN+rVV10 converged them, and any other method is a single point on those. This sort of step missed our check against measurements. Against 3 measured activation energies of hydrides' and HCl's sticking on Si(001) and Ge(001), with zero-point terms added and the lowest of our mechanisms for each, r²SCAN+rVV10 was off by 0.33 eV on average (98% of their mean size), and too low in each. On the same structures the error was 0.26 eV (77%) in HSE06-D3(BJ), 0.21 eV (62%) in rev-vdW-DF2, 0.19 eV (57%) in RPBE. An apparent activation energy of sticking is only a rough measure of the saddle's energy from the gas. RPBE has no dispersion term, so can put a state that dispersion binds, as it does a large adsorbed molecule, far too high. The methods' agreement is therefore also counted without it."], "members": [{"member": "B₂H₆(g) → BH₃* + BH₃(g)", "note": "The path rises with no saddle."}, {"member": "Ge₂H₆(g) → GeH₃* + GeH₃*", "note": "Its own record lists a doubt.", "r²SCAN+rVV10": 0.52, "HSE06-D3(BJ)": 0.55, "rev-vdW-DF2": 0.42, "RPBE": 0.54}, {"member": "SiHCl₃(g) → SiHCl₂* + Cl*", "r²SCAN+rVV10": 0.48, "HSE06-D3(BJ)": 0.55, "rev-vdW-DF2": 0.42, "RPBE": 0.46}, {"member": "SiH₂Cl₂(g) → SiH₂Cl* + Cl*", "r²SCAN+rVV10": 0.42, "HSE06-D3(BJ)": 0.49, "rev-vdW-DF2": 0.38, "RPBE": 0.31}, {"member": "Si₂H₆(g) → SiH₃* + SiH₃*", "r²SCAN+rVV10": 0.49, "HSE06-D3(BJ)": 0.55, "rev-vdW-DF2": 0.48, "RPBE": 0.39}], "agreement": {"margin": 0.03, "all methods but RPBE": {"on_each_member's_sign": {"agree": 4, "disagree": 0}, "on_each_pair's_order": {"agree": 3, "disagree": 0, "too_close_to_tell": 3}}, "all methods": {"on_each_member's_sign": {"agree": 4, "disagree": 0}, "on_each_pair's_order": {"agree": 3, "disagree": 2, "too_close_to_tell": 1}}, "HSE06-D3(BJ) against r²SCAN+rVV10": {"on_each_member's_sign": {"agree": 4, "disagree": 0}, "on_each_pair's_order": {"agree": 3, "disagree": 0, "too_close_to_tell": 3}, "mean_difference": 0.0575, "mean_absolute_difference_as_percent_of_the_mean_size": 12.0, "mean_absolute_difference_in_changes_between_members_as_percent_of_their_mean_size": 41.9}, "rev-vdW-DF2 against r²SCAN+rVV10": {"on_each_member's_sign": {"agree": 4, "disagree": 0}, "on_each_pair's_order": {"agree": 3, "disagree": 0, "too_close_to_tell": 3}, "mean_difference": -0.0525, "mean_absolute_difference_as_percent_of_the_mean_size": 11.0, "mean_absolute_difference_in_changes_between_members_as_percent_of_their_mean_size": 93.5}, "RPBE against r²SCAN+rVV10": {"on_each_member's_sign": {"agree": 4, "disagree": 0}, "on_each_pair's_order": {"agree": 4, "disagree": 0, "too_close_to_tell": 2}, "mean_difference": -0.0525, "mean_absolute_difference_as_percent_of_the_mean_size": 13.1, "mean_absolute_difference_in_changes_between_members_as_percent_of_their_mean_size": 151.6}}}, {"quantity": "the largest rise on the whole way from the reactants to the products, any desorption included, in eV", "methods_and_checks": ["Plane-wave PAW DFT on slabs in the DFT code, with no zero-point terms. A learned potential proposed the structures, r²SCAN+rVV10 converged them, and any other method is a single point on those. This sort of step missed our check against measurements. Against 3 measured activation energies of hydrides' and HCl's sticking on Si(001) and Ge(001), with zero-point terms added and the lowest of our mechanisms for each, r²SCAN+rVV10 was off by 0.33 eV on average (98% of their mean size), and too low in each. On the same structures the error was 0.26 eV (77%) in HSE06-D3(BJ), 0.21 eV (62%) in rev-vdW-DF2, 0.19 eV (57%) in RPBE. An apparent activation energy of sticking is only a rough measure of the saddle's energy from the gas. RPBE has no dispersion term, so can put a state that dispersion binds, as it does a large adsorbed molecule, far too high. The methods' agreement is therefore also counted without it."], "members": [{"member": "B₂H₆(g) → BH₃* + BH₃(g)", "note": "Its value was withheld."}, {"member": "Ge₂H₆(g) → GeH₃* + GeH₃*", "note": "Its own record lists a doubt.", "r²SCAN+rVV10": 0.52, "HSE06-D3(BJ)": 0.55, "rev-vdW-DF2": 0.42, "RPBE": 0.69}, {"member": "SiHCl₃(g) → SiHCl₂* + Cl*", "r²SCAN+rVV10": 0.48, "HSE06-D3(BJ)": 0.55, "rev-vdW-DF2": 0.42, "RPBE": 0.73}, {"member": "SiH₂Cl₂(g) → SiH₂Cl* + Cl*", "r²SCAN+rVV10": 0.42, "HSE06-D3(BJ)": 0.49, "rev-vdW-DF2": 0.38, "RPBE": 0.55}, {"member": "Si₂H₆(g) → SiH₃* + SiH₃*", "r²SCAN+rVV10": 0.49, "HSE06-D3(BJ)": 0.55, "rev-vdW-DF2": 0.48, "RPBE": 0.71}], "agreement": {"margin": 0.03, "all methods but RPBE": {"on_each_member's_sign": {"agree": 4, "disagree": 0}, "on_each_pair's_order": {"agree": 3, "disagree": 0, "too_close_to_tell": 3}}, "all methods": {"on_each_member's_sign": {"agree": 4, "disagree": 0}, "on_each_pair's_order": {"agree": 3, "disagree": 1, "too_close_to_tell": 2}}, "HSE06-D3(BJ) against r²SCAN+rVV10": {"on_each_member's_sign": {"agree": 4, "disagree": 0}, "on_each_pair's_order": {"agree": 3, "disagree": 0, "too_close_to_tell": 3}, "mean_difference": 0.0575, "mean_absolute_difference_as_percent_of_the_mean_size": 12.0, "mean_absolute_difference_in_changes_between_members_as_percent_of_their_mean_size": 41.9}, "rev-vdW-DF2 against r²SCAN+rVV10": {"on_each_member's_sign": {"agree": 4, "disagree": 0}, "on_each_pair's_order": {"agree": 3, "disagree": 0, "too_close_to_tell": 3}, "mean_difference": -0.0525, "mean_absolute_difference_as_percent_of_the_mean_size": 11.0, "mean_absolute_difference_in_changes_between_members_as_percent_of_their_mean_size": 93.5}, "RPBE against r²SCAN+rVV10": {"on_each_member's_sign": {"agree": 4, "disagree": 0}, "on_each_pair's_order": {"agree": 3, "disagree": 1, "too_close_to_tell": 2}, "mean_difference": 0.193, "mean_absolute_difference_as_percent_of_the_mean_size": 40.3, "mean_absolute_difference_in_changes_between_members_as_percent_of_their_mean_size": 132.3}}}, {"quantity": "the saddle's energy from the gas, in eV", "methods_and_checks": ["Plane-wave PAW DFT on slabs in the DFT code, with no zero-point terms. A learned potential proposed the structures, r²SCAN+rVV10 converged them, and any other method is a single point on those. This sort of step missed our check against measurements. Against 3 measured activation energies of hydrides' and HCl's sticking on Si(001) and Ge(001), with zero-point terms added and the lowest of our mechanisms for each, r²SCAN+rVV10 was off by 0.33 eV on average (98% of their mean size), and too low in each. On the same structures the error was 0.26 eV (77%) in HSE06-D3(BJ), 0.21 eV (62%) in rev-vdW-DF2, 0.19 eV (57%) in RPBE. An apparent activation energy of sticking is only a rough measure of the saddle's energy from the gas. RPBE has no dispersion term, so can put a state that dispersion binds, as it does a large adsorbed molecule, far too high. The methods' agreement is therefore also counted without it."], "members": [{"member": "B₂H₆(g) → BH₃* + BH₃(g)", "note": "The path rises with no saddle."}, {"member": "Ge₂H₆(g) → GeH₃* + GeH₃*", "note": "Its own record lists a doubt.", "r²SCAN+rVV10": 0.06, "HSE06-D3(BJ)": -0.06, "rev-vdW-DF2": 0.01, "RPBE": 0.69}, {"member": "SiHCl₃(g) → SiHCl₂* + Cl*", "r²SCAN+rVV10": 0.12, "HSE06-D3(BJ)": 0.0, "rev-vdW-DF2": 0.06, "RPBE": 0.73}, {"member": "SiH₂Cl₂(g) → SiH₂Cl* + Cl*", "r²SCAN+rVV10": 0.03, "HSE06-D3(BJ)": -0.05, "rev-vdW-DF2": -0.01, "RPBE": 0.55}, {"member": "Si₂H₆(g) → SiH₃* + SiH₃*", "r²SCAN+rVV10": 0.04, "HSE06-D3(BJ)": -0.08, "rev-vdW-DF2": 0.05, "RPBE": 0.71}], "agreement": {"margin": 0.03, "all methods but RPBE": {"on_each_member's_sign": {"agree": 0, "disagree": 2, "too_close_to_tell": 2}, "on_each_pair's_order": {"agree": 2, "disagree": 0, "too_close_to_tell": 4}}, "all methods": {"on_each_member's_sign": {"agree": 0, "disagree": 3, "too_close_to_tell": 1}, "on_each_pair's_order": {"agree": 2, "disagree": 0, "too_close_to_tell": 4}}, "HSE06-D3(BJ) against r²SCAN+rVV10": {"on_each_member's_sign": {"agree": 0, "disagree": 2, "too_close_to_tell": 2}, "on_each_pair's_order": {"agree": 3, "disagree": 0, "too_close_to_tell": 3}, "mean_difference": -0.11, "mean_absolute_difference_as_percent_of_the_mean_size": 176.0, "mean_absolute_difference_in_changes_between_members_as_percent_of_their_mean_size": 41.4}, "rev-vdW-DF2 against r²SCAN+rVV10": {"on_each_member's_sign": {"agree": 2, "disagree": 0, "too_close_to_tell": 2}, "on_each_pair's_order": {"agree": 2, "disagree": 0, "too_close_to_tell": 4}, "mean_difference": -0.035, "mean_absolute_difference_as_percent_of_the_mean_size": 64.0, "mean_absolute_difference_in_changes_between_members_as_percent_of_their_mean_size": 75.9}, "RPBE against r²SCAN+rVV10": {"on_each_member's_sign": {"agree": 3, "disagree": 0, "too_close_to_tell": 1}, "on_each_pair's_order": {"agree": 2, "disagree": 0, "too_close_to_tell": 4}, "mean_difference": 0.607, "mean_absolute_difference_as_percent_of_the_mean_size": 972.0, "mean_absolute_difference_in_changes_between_members_as_percent_of_their_mean_size": 162.1}}}, {"quantity": "the adsorption energy, in eV", "methods_and_checks": ["Plane-wave PAW DFT on slabs in the DFT code, with no zero-point terms. A learned potential proposed the structures, r²SCAN+rVV10 converged them, and any other method is a single point on those. This sort of step missed our check against measurements. Against 3 measured activation energies of hydrides' and HCl's sticking on Si(001) and Ge(001), with zero-point terms added and the lowest of our mechanisms for each, r²SCAN+rVV10 was off by 0.33 eV on average (98% of their mean size), and too low in each. On the same structures the error was 0.26 eV (77%) in HSE06-D3(BJ), 0.21 eV (62%) in rev-vdW-DF2, 0.19 eV (57%) in RPBE. An apparent activation energy of sticking is only a rough measure of the saddle's energy from the gas. RPBE has no dispersion term, so can put a state that dispersion binds, as it does a large adsorbed molecule, far too high. The methods' agreement is therefore also counted without it."], "members": [{"member": "B₂H₆(g) → BH₃* + BH₃(g)", "note": "Its own record lists a doubt. Its largest rise ends at a product far above its lowest.", "r²SCAN+rVV10": -0.3, "HSE06-D3(BJ)": -0.36, "rev-vdW-DF2": -0.26, "RPBE": 0.2}, {"member": "Ge₂H₆(g) → GeH₃* + GeH₃*", "note": "Its own record lists a doubt.", "r²SCAN+rVV10": -0.46, "HSE06-D3(BJ)": -0.6, "rev-vdW-DF2": -0.41, "RPBE": 0.15}, {"member": "SiHCl₃(g) → SiHCl₂* + Cl*", "r²SCAN+rVV10": -0.36, "HSE06-D3(BJ)": -0.55, "rev-vdW-DF2": -0.37, "RPBE": 0.27}, {"member": "SiH₂Cl₂(g) → SiH₂Cl* + Cl*", "r²SCAN+rVV10": -0.39, "HSE06-D3(BJ)": -0.54, "rev-vdW-DF2": -0.38, "RPBE": 0.24}, {"member": "Si₂H₆(g) → SiH₃* + SiH₃*", "r²SCAN+rVV10": -0.46, "HSE06-D3(BJ)": -0.64, "rev-vdW-DF2": -0.43, "RPBE": 0.31}], "agreement": {"margin": 0.03, "all methods but RPBE": {"on_each_member's_sign": {"agree": 5, "disagree": 0}, "on_each_pair's_order": {"agree": 7, "disagree": 0, "too_close_to_tell": 3}}, "all methods": {"on_each_member's_sign": {"agree": 0, "disagree": 5}, "on_each_pair's_order": {"agree": 2, "disagree": 6, "too_close_to_tell": 2}}, "HSE06-D3(BJ) against r²SCAN+rVV10": {"on_each_member's_sign": {"agree": 5, "disagree": 0}, "on_each_pair's_order": {"agree": 8, "disagree": 0, "too_close_to_tell": 2}, "mean_difference": -0.144, "mean_absolute_difference_as_percent_of_the_mean_size": 36.5, "mean_absolute_difference_in_changes_between_members_as_percent_of_their_mean_size": 71.4}, "rev-vdW-DF2 against r²SCAN+rVV10": {"on_each_member's_sign": {"agree": 5, "disagree": 0}, "on_each_pair's_order": {"agree": 7, "disagree": 0, "too_close_to_tell": 3}, "mean_difference": 0.024, "mean_absolute_difference_as_percent_of_the_mean_size": 7.1, "mean_absolute_difference_in_changes_between_members_as_percent_of_their_mean_size": 35.7}, "RPBE against r²SCAN+rVV10": {"on_each_member's_sign": {"agree": 0, "disagree": 5}, "on_each_pair's_order": {"agree": 3, "disagree": 5, "too_close_to_tell": 2}, "mean_difference": 0.628, "mean_absolute_difference_as_percent_of_the_mean_size": 159.4, "mean_absolute_difference_in_changes_between_members_as_percent_of_their_mean_size": 133.3}}}, {"quantity": "the reaction energy, in eV", "methods_and_checks": ["Plane-wave PAW DFT on slabs in the DFT code, with no zero-point terms. A learned potential proposed the structures, r²SCAN+rVV10 converged them, and any other method is a single point on those. This sort of step missed our check against measurements. Against 3 measured activation energies of hydrides' and HCl's sticking on Si(001) and Ge(001), with zero-point terms added and the lowest of our mechanisms for each, r²SCAN+rVV10 was off by 0.33 eV on average (98% of their mean size), and too low in each. On the same structures the error was 0.26 eV (77%) in HSE06-D3(BJ), 0.21 eV (62%) in rev-vdW-DF2, 0.19 eV (57%) in RPBE. An apparent activation energy of sticking is only a rough measure of the saddle's energy from the gas. RPBE has no dispersion term, so can put a state that dispersion binds, as it does a large adsorbed molecule, far too high. The methods' agreement is therefore also counted without it."], "members": [{"member": "B₂H₆(g) → BH₃* + BH₃(g)", "note": "Its own record lists a doubt. Its largest rise ends at a product far above its lowest.", "r²SCAN+rVV10": 0.36, "HSE06-D3(BJ)": 0.48, "rev-vdW-DF2": 0.37, "RPBE": 0.59}, {"member": "Ge₂H₆(g) → GeH₃* + GeH₃*", "note": "Its own record lists a doubt.", "r²SCAN+rVV10": -1.92, "HSE06-D3(BJ)": -2.03, "rev-vdW-DF2": -1.88, "RPBE": -1.27}, {"member": "SiHCl₃(g) → SiHCl₂* + Cl*", "r²SCAN+rVV10": -1.77, "HSE06-D3(BJ)": -1.9, "rev-vdW-DF2": -1.77, "RPBE": -1.08}, {"member": "SiH₂Cl₂(g) → SiH₂Cl* + Cl*", "r²SCAN+rVV10": -1.68, "HSE06-D3(BJ)": -1.76, "rev-vdW-DF2": -1.66, "RPBE": -1.1}, {"member": "Si₂H₆(g) → SiH₃* + SiH₃*", "r²SCAN+rVV10": -1.93, "HSE06-D3(BJ)": -2.04, "rev-vdW-DF2": -1.89, "RPBE": -1.31}], "agreement": {"margin": 0.03, "all methods but RPBE": {"on_each_member's_sign": {"agree": 5, "disagree": 0}, "on_each_pair's_order": {"agree": 9, "disagree": 0, "too_close_to_tell": 1}}, "all methods": {"on_each_member's_sign": {"agree": 5, "disagree": 0}, "on_each_pair's_order": {"agree": 8, "disagree": 0, "too_close_to_tell": 2}}, "HSE06-D3(BJ) against r²SCAN+rVV10": {"on_each_member's_sign": {"agree": 5, "disagree": 0}, "on_each_pair's_order": {"agree": 9, "disagree": 0, "too_close_to_tell": 1}, "mean_difference": -0.062, "mean_absolute_difference_as_percent_of_the_mean_size": 7.2, "mean_absolute_difference_in_changes_between_members_as_percent_of_their_mean_size": 11.0}, "rev-vdW-DF2 against r²SCAN+rVV10": {"on_each_member's_sign": {"agree": 5, "disagree": 0}, "on_each_pair's_order": {"agree": 9, "disagree": 0, "too_close_to_tell": 1}, "mean_difference": 0.022, "mean_absolute_difference_as_percent_of_the_mean_size": 1.4, "mean_absolute_difference_in_changes_between_members_as_percent_of_their_mean_size": 2.3}, "RPBE against r²SCAN+rVV10": {"on_each_member's_sign": {"agree": 5, "disagree": 0}, "on_each_pair's_order": {"agree": 8, "disagree": 0, "too_close_to_tell": 2}, "mean_difference": 0.554, "mean_absolute_difference_as_percent_of_the_mean_size": 36.2, "mean_absolute_difference_in_changes_between_members_as_percent_of_their_mean_size": 20.5}}}]}